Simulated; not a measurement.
{"material": "amorphous SiO₂/largely crystalline HfO₂ with an oxide layer of 50% Be and 50% Cs", "family": "dipole layers between amorphous silica and largely crystalline hafnia", "design": {"dopant": "Cs", "codopant": "Be", "share": 50}, "added_cations_1e14_per_cm2": {"Be": 3.63, "Cs": 3.63}, "method": "Learned potentials made this structure. NEP89 quenched the two films, and PET-MAD relaxed them, and then, with every mass set to 25 u, melted the middle of the stack at 5000 K, held it at 3200 K for 4.5 ps, cooled it to 1400 K in 9 ps and then to 100 K, and relaxed it. r²SCAN at 500 eV (PAW, Γ point, dipole correction) then relaxed it for up to 12 steps, towards 0.12 eV/Å. Atoms tagged 0 stayed where the potentials put them, and those tagged 2 moved as one body. The undoped stacks' and crystalline oxides' values were calculated beforehand in the DFT code, with the same PAW files. A threshold shift is the vacuum step of a blank, which is the same stack with a layer of HfO₂, less this stack's.", "check_against_measurements": "This method missed its check: for six elements, differences between mean shifts were 0.32 V off, where 0.25 was allowed and predicting no change gives 0.44. That supports a large change's direction, and not its size. The other quantities are unchecked. No measured shift was compared for Be. No measured shift was compared for Cs.", "limits": "There is no silicon channel, gate metal or fixed charge, and the layer was put at the interface by hand. The potentials have no explicit long-range electrostatics. PET-MAD's energies favour large dipoles more than r²SCAN's do, so it probably exaggerates differences between layers. The slab's free faces can set its gap. The melt's height is fixed by an assumed volume for each oxide, which the added thickness mostly repeats.", "note": "This is one small glass. Its step scatters from glass to glass by 0.6 to 1.2 V, depending on the layer, so only the mean of many is a prediction. A state's shares are as the DFT code divides it among the atoms, and another division would give other shares.", "zero_of_the_shifts": "The blank only adds HfO₂ to HfO₂, which should shift nothing, yet its vacuum step lies 0.26 ± 0.05 V from that of the stack with no layer, for an unknown cause. So the zero of these shifts is unsure by about that much, and those from the blank were mostly more negative than the measured ones.", "threshold_shift_of_all_cells_V": {"mean": -1.373, "standard_error": 0.101, "cells": 124, "mean_from_the_stack_with_no_layer": -1.105}, "r2SCAN": {"vacuum_step_hafnia_less_silica_eV": -0.364, "slab_gap_eV": 4.013, "highest_filled_state_shares": {"O": 0.95, "Si": 0.0, "Hf": 0.04, "Cs": 0.0, "Be": 0.0}, "lowest_empty_state_shares": {"O": 0.39, "Si": 0.0, "Hf": 0.6, "Cs": 0.0, "Be": 0.0}, "threshold_shift_V": -1.497, "largest_force_left_eV_per_angstrom": 0.119, "dopants": {"Be": {"effective_coordination_number": 3.35, "oxygen_bond_angstrom": 1.598, "share_of_its_oxygens_on_Si": 0.0, "share_of_its_oxygens_on_Hf": 1.0}, "Cs": {"effective_coordination_number": 7.0, "oxygen_bond_angstrom": 3.192, "share_of_its_oxygens_on_Si": 0.42, "share_of_its_oxygens_on_Hf": 0.62}}, "Si_O_Si_bridges": 48, "oxygens_on_one_Si": 1, "O_O_bonds": 0}, "structure_from_the_learned_potentials": {"cell_angstrom": [10.5, 10.5, 29.0], "elements": "O O O O Si O Si O O O O O Si O O Si Si Si O Si Si O O O Si O Si O O Si O O O Si O O O O O Si Si O O Si O O O O O Si Si O O O O O O Si Si O Si O O O Si Si O O Si O O Si O Hf Hf O O O O O O O O O O O O Hf O O Hf Hf O O O Hf Hf O O Hf O Hf Hf O Hf Hf Hf Hf O O Hf O Hf O O O O O O O O O O Hf O O O O Hf Hf Hf Hf O O O O Hf O Hf O O Hf O O Cs O Cs Be Be O O Cs O O Be O Cs Be", "tags": "01001111001000010100011011110001001000001110110010001011111100011010110121211222221112211222122211121112112111222212111121112122211212222221211111111111111111", "positions_angstrom": [[7.958, 3.794, 7.59], [6.151, 8.491, 9.972], [5.118, 6.359, 5.29], [9.864, 5.05, 6.039], [2.898, 9.67, 9.504], [0.9, 2.809, 9.842], [3.7, 4.994, 10.513], [6.228, 10.009, 12.025], [9.252, 0.925, 7.742], [0.346, 1.408, 5.609], [4.9, 4.246, 11.355], [6.62, 9.999, 7.604], [1.799, 3.466, 8.553], [5.679, 4.941, 7.379], [5.818, 0.955, 5.431], [0.205, 7.721, 11.908], [1.825, 1.175, 6.286], [5.935, 8.425, 11.573], [1.164, 7.209, 6.497], [4.845, 2.131, 5.982], [5.746, 4.946, 5.746], [6.61, 3.596, 9.626], [6.568, 2.212, 11.797], [1.703, 10.051, 6.292], [0.906, 1.269, 10.441], [4.566, 7.787, 12.211], [8.087, 6.328, 11.693], [7.478, 4.799, 11.869], [5.318, 7.782, 7.62], [0.31, 5.913, 7.071], [3.46, 8.271, 5.945], [2.746, 5.53, 11.728], [8.858, 8.914, 8.771], [5.643, 9.071, 8.553], [2.852, 8.737, 10.777], [2.117, 8.838, 8.37], [7.311, 4.863, 5.282], [4.976, 3.59, 5.23], [1.847, 2.175, 7.574], [2.095, 8.552, 6.772], [9.384, 7.484, 9.317], [10.116, 9.147, 12.356], [7.662, 0.524, 9.968], [9.296, 1.217, 6.112], [9.572, 6.561, 12.384], [3.148, 3.968, 9.354], [4.357, 10.012, 8.871], [9.771, 6.56, 8.097], [8.259, 6.629, 10.115], [6.4, 3.652, 8.063], [5.002, 7.804, 6.02], [8.697, 2.614, 5.536], [0.169, 7.653, 10.288], [8.28, 0.032, 5.563], [10.236, 0.296, 9.929], [8.545, 0.744, 12.472], [3.93, 6.531, 10.022], [8.928, 0.025, 9.041], [7.242, 0.725, 11.53], [1.689, 7.491, 12.48], [6.719, 10.214, 5.967], [3.318, 1.574, 5.708], [5.481, 2.404, 7.492], [0.63, 1.174, 12.076], [10.026, 0.186, 12.869], [8.514, 4.124, 6.094], [2.303, 0.608, 9.972], [6.064, 8.851, 5.342], [6.41, 3.729, 11.193], [7.086, 7.479, 12.256], [1.253, 4.799, 7.804], [3.133, 7.243, 11.437], [6.32, 2.446, 21.946], [4.075, 7.972, 18.498], [7.785, 2.443, 23.339], [7.706, 0.48, 16.574], [5.418, 4.331, 20.144], [1.067, 5.946, 21.95], [1.067, 9.45, 21.946], [1.07, 2.449, 21.956], [9.043, 9.459, 21.749], [3.831, 7.7, 23.705], [5.125, 1.051, 20.023], [1.5, 4.329, 16.216], [2.38, 1.745, 19.193], [6.637, 4.191, 23.768], [3.794, 9.46, 21.75], [6.139, 0.73, 18.323], [7.995, 5.247, 18.365], [3.829, 4.198, 23.716], [5.207, 7.694, 22.24], [7.79, 5.943, 23.338], [2.592, 4.382, 19.739], [1.392, 7.698, 23.758], [9.045, 2.447, 21.757], [5.201, 0.696, 22.238], [2.333, 5.214, 17.825], [9.897, 0.589, 20.076], [5.174, 7.544, 20.149], [10.451, 0.699, 22.241], [0.072, 7.811, 20.006], [2.781, 0.442, 17.853], [8.987, 9.282, 19.561], [6.642, 7.694, 23.764], [9.574, 5.976, 19.502], [9.838, 0.896, 16.301], [7.79, 9.447, 23.335], [9.153, 2.371, 19.609], [7.372, 2.178, 18.933], [7.226, 9.598, 18.746], [2.539, 5.946, 23.335], [6.317, 9.445, 21.95], [2.538, 2.447, 23.344], [9.077, 4.198, 23.712], [2.283, 9.125, 18.696], [1.385, 0.696, 23.767], [5.795, 5.578, 15.666], [9.635, 2.631, 15.293], [8.056, 7.345, 19.783], [8.922, 5.395, 15.629], [9.076, 0.695, 23.714], [0.254, 5.76, 17.948], [10.043, 4.154, 20.152], [6.44, 6.022, 19.669], [6.634, 0.696, 23.764], [9.57, 9.588, 17.66], [3.827, 0.699, 23.712], [1.389, 4.2, 23.77], [10.454, 7.699, 22.236], [4.023, 2.849, 19.36], [7.401, 6.268, 16.54], [10.453, 4.195, 22.244], [5.687, 6.581, 17.92], [9.044, 5.949, 21.752], [9.081, 7.7, 23.706], [3.797, 5.944, 21.752], [2.538, 9.45, 23.334], [3.794, 2.451, 21.758], [5.202, 4.192, 22.244], [9.994, 2.477, 17.812], [6.318, 5.942, 21.953], [10.1, 4.083, 16.541], [3.384, 6.741, 16.98], [1.343, 0.562, 16.57], [0.73, 4.026, 13.107], [7.672, 8.155, 16.335], [5.239, 8.931, 14.892], [4.78, 5.598, 16.868], [1.535, 8.062, 19.482], [4.487, 1.732, 17.59], [4.131, 4.341, 17.654], [0.582, 7.885, 15.557], [10.149, 0.105, 14.449], [4.595, 9.679, 17.655], [7.999, 9.484, 17.102], [2.503, 6.839, 19.507], [6.477, 2.816, 14.949], [2.829, 5.687, 20.495]]}, "structure_after_r2SCAN": {"cell_angstrom": [10.5, 10.5, 29.0], "elements": "O O O O Si O Si O O O O O Si O O Si Si Si O Si Si O O O Si O Si O O Si O O O Si O O O O O Si Si O O Si O O O O O Si Si O O O O O O Si Si O Si O O O Si Si O O Si O O Si O Hf Hf O O O O O O O O O O O O Hf O O Hf Hf O O O Hf Hf O O Hf O Hf Hf O Hf Hf Hf Hf O O Hf O Hf O O O O O O O O O O Hf O O O O Hf Hf Hf Hf O O O O Hf O Hf O O Hf O O Cs O Cs Be Be O O Cs O O Be O Cs Be", "tags": "01001111001000010100011011110001001000001110110010001011111100011010110121211222221112211222122211121112112111222212111121112122211212222221211111111111111111", "positions_angstrom": [[7.958, 3.794, 7.59], [6.16, 8.514, 9.975], [5.118, 6.359, 5.29], [9.864, 5.05, 6.039], [2.899, 9.675, 9.505], [0.897, 2.81, 9.824], [3.729, 5.026, 10.496], [6.262, 10.042, 12.027], [9.252, 0.925, 7.742], [0.346, 1.408, 5.609], [4.918, 4.26, 11.342], [6.62, 9.999, 7.604], [1.799, 3.466, 8.553], [5.679, 4.941, 7.379], [5.818, 0.955, 5.431], [0.219, 7.766, 11.974], [1.825, 1.175, 6.286], [5.951, 8.46, 11.582], [1.164, 7.209, 6.497], [4.845, 2.131, 5.982], [5.746, 4.946, 5.746], [6.613, 3.601, 9.623], [6.632, 2.24, 11.815], [1.703, 10.051, 6.292], [0.916, 1.274, 10.434], [4.584, 7.829, 12.224], [8.11, 6.354, 11.703], [7.489, 4.829, 11.869], [5.318, 7.782, 7.62], [0.31, 5.913, 7.071], [3.46, 8.271, 5.945], [2.781, 5.562, 11.71], [8.858, 8.914, 8.771], [5.643, 9.071, 8.553], [2.854, 8.75, 10.777], [2.117, 8.838, 8.37], [7.311, 4.863, 5.282], [4.976, 3.59, 5.23], [1.847, 2.175, 7.574], [2.095, 8.552, 6.772], [9.396, 7.493, 9.332], [10.219, 9.19, 12.558], [7.712, 0.546, 9.999], [9.296, 1.217, 6.112], [9.583, 6.598, 12.405], [3.145, 3.991, 9.352], [4.357, 10.012, 8.871], [9.771, 6.56, 8.097], [8.279, 6.625, 10.119], [6.4, 3.652, 8.063], [5.002, 7.804, 6.02], [8.697, 2.614, 5.536], [0.135, 7.749, 10.345], [8.28, 0.032, 5.563], [10.276, 0.273, 9.914], [8.591, 0.734, 12.523], [3.973, 6.56, 10.016], [8.948, 0.024, 9.052], [7.296, 0.748, 11.566], [1.72, 7.503, 12.485], [6.719, 10.214, 5.967], [3.318, 1.574, 5.708], [5.481, 2.404, 7.492], [0.661, 1.21, 12.062], [10.099, 0.269, 12.962], [8.514, 4.124, 6.094], [2.315, 0.622, 9.956], [6.064, 8.851, 5.342], [6.432, 3.744, 11.197], [7.11, 7.513, 12.245], [1.253, 4.799, 7.804], [3.159, 7.266, 11.452], [6.709, 2.92, 22.115], [4.497, 8.446, 18.65], [8.173, 2.918, 23.507], [8.075, 0.93, 16.737], [5.81, 4.81, 20.308], [1.455, 6.42, 22.118], [1.456, 9.925, 22.114], [1.458, 2.923, 22.124], [9.431, 9.933, 21.917], [4.22, 8.174, 23.874], [5.529, 1.524, 20.161], [1.904, 4.757, 16.372], [2.783, 2.211, 19.263], [7.026, 4.666, 23.937], [4.183, 9.934, 21.918], [6.557, 1.186, 18.452], [8.395, 5.715, 18.577], [4.218, 4.672, 23.884], [5.596, 8.168, 22.408], [8.178, 6.417, 23.506], [3.008, 4.856, 19.889], [1.781, 8.173, 23.926], [9.434, 2.921, 21.925], [5.59, 1.17, 22.407], [2.748, 5.674, 17.97], [10.295, 1.055, 20.244], [5.583, 8.034, 20.314], [10.84, 1.173, 22.409], [0.498, 8.298, 20.15], [3.186, 0.895, 17.937], [9.394, 9.752, 19.724], [7.031, 8.168, 23.933], [9.986, 6.443, 19.676], [10.198, 1.304, 16.429], [8.178, 9.922, 23.503], [9.557, 2.829, 19.775], [7.782, 2.634, 19.092], [7.631, 10.054, 18.904], [2.928, 6.42, 23.503], [6.705, 9.92, 22.118], [2.926, 2.922, 23.512], [9.466, 4.672, 23.881], [2.706, 9.614, 18.85], [1.774, 1.17, 23.936], [6.202, 6.055, 15.835], [10.012, 3.054, 15.454], [8.476, 7.824, 19.965], [9.31, 5.816, 15.841], [9.465, 1.17, 23.882], [0.662, 6.19, 18.118], [10.434, 4.618, 20.316], [6.842, 6.5, 19.865], [7.023, 1.17, 23.932], [9.954, 10.047, 17.804], [4.216, 1.173, 23.88], [1.777, 4.674, 23.938], [10.843, 8.173, 22.405], [4.43, 3.295, 19.504], [7.798, 6.709, 16.746], [10.842, 4.67, 22.412], [6.084, 7.033, 18.11], [9.433, 6.423, 21.921], [9.47, 8.174, 23.874], [4.185, 6.418, 21.921], [2.927, 9.925, 23.502], [4.183, 2.925, 21.926], [5.59, 4.667, 22.412], [10.37, 2.872, 17.953], [6.707, 6.416, 22.122], [10.511, 4.499, 16.718], [3.804, 7.205, 17.12], [1.719, 0.982, 16.652], [1.004, 4.025, 13.23], [8.062, 8.594, 16.509], [5.556, 9.097, 14.974], [5.178, 6.077, 17.037], [1.959, 8.543, 19.634], [4.908, 2.194, 17.718], [4.538, 4.804, 17.79], [0.906, 8.28, 15.659], [10.318, 0.434, 14.529], [5.002, 10.124, 17.738], [8.37, 9.931, 17.286], [2.927, 7.317, 19.655], [6.837, 3.266, 15.11], [3.271, 6.16, 20.635]]}, "run_times": ["melt and quench of 2 cells with the learned potential PET-MAD, 64 runs (158 atoms): 2,095 to 4,221 s each on 4 vCPUs (AMD EPYC, Intel Xeon).", "r²SCAN relaxation, 125 runs (158 atoms): 93 to 1,151 s each on 16 vCPUs (AMD EPYC, Intel Xeon).", "HSE06 single point, 4 runs (158 atoms): 336 to 896 s each on 16 vCPUs (AMD EPYC, Intel Xeon)."]}